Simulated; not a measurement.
{"formula": "MgCrIr2", "space_group": "P4/mmm", "property": "magnetocrystalline anisotropy and orbital moments", "method": {"name": "r²SCAN with spin–orbit coupling, in the projected form, by second variation, summed by tetrahedra", "program": "dft", "known_error": "On 20 ferromagnetic metals in our tests, given their measured structures and orders, it had the measured easy direction for 16 and the anisotropy constant within a factor of two for 10, but another order can reverse its sign. r²SCAN has no unique form for spins that can tilt. On 60 random magnets with small cells, in the DFT code but with smearing, older PAW data and coarser k-meshes, the spin–orbit part in its multicollinear form, which we trust less, differed from the projected form's by a median of 21%, and had the other sign for 6. In the projected form, second variation came within 10% of self-consistent runs for 56 of the 58 of those that had both."}, "notes": ["These values belong to the calculated collinear order, which may well not be the real one, and another order would have others.", "In the calculated order, spins are opposed in half of the Cr–Cr pairs at 3.03 Å and in all at 4.29 Å. The real crystal's pattern can be another.", "With so heavy an element, second variation can be a third off a self-consistent result.", "The anisotropy is for 0 K, and includes the dipolar energy. We haven't tested the orbital moments against measurements.", "The remaining notes are on the crystal's structure and ground state.", "r²SCAN puts the magnetic metals Cr, Fe and Co too low in energy beside many of their compounds, so one that has been made can seem unstable, most of all where that element is among its competing phases.", "r²SCAN can give a metal moments that are too large, or that the real one lacks, and can choose the wrong order."], "caution": "The crystal's structure or ground state is in some doubt; see the notes after the results.", "values": {"anisotropy_constant_MJ_per_m3": 1.12, "anisotropy_energy_meV_per_magnetic_atom": 0.39, "easy_axis": "b", "hard_axis": "a", "direction_is_clear_of_the_k_point_error": true, "orbital_moments_μB": {"spins along b": {"Cr": 0.051}, "spins along c": {"Cr": 0.054}}}, "structure": {"cell": {"a": 3.033, "c": 6.163}, "sites": [["Mg", "1a", 0, 0, 0], ["Cr", "1b", 0, 0, 0.5], ["Ir", "2h", 0.5, 0.5, 0.265]], "relaxed_in": "r²SCAN", "starting_structure": "a calculated one from the Alexandria database"}, "ground_state": {"method": "r²SCAN", "program": "dft", "energy_above_hull_meV_per_atom": 10, "magnetic_order": "antiferromagnetic"}, "notes_on_the_results": {"notes": ["Spin–orbit coupling is added to the collinear state by second variation. In r²SCAN the spin moments within atomic spheres are Cr ±2.41 μB.", "The easiest direction is b. Spins along c cost 0.395 meV per magnetic atom more, and along a, the hardest, 0.938. The barrier between the first two is K = 1.12 MJ/m³, to within about 0.30 from the k-points and how they are summed. The order has less symmetry than the crystal, and this is for the domain whose spins are reversed by the shortest step along b and kept by that along a.", "In meV per magnetic atom, the energy along c less that along b is made of +0.46 from spin–orbit coupling in second variation with smearing, −0.03 from removing the smearing and −0.04 from the dipolar fields between the atoms (without a sample's shape). Half the change in each element's spin–orbit energy is Mg +0.00, Cr −0.08, Ir +0.30. That splits what two elements cause together equally between them, and would add up to the first part if second order were exact. Here the shares add up to +0.22, which is far from it, so they are at best a rough guide to which element causes the anisotropy.", "Orbital moments are means over a site's atoms, projected on orthogonalised (Löwdin) atomic orbitals, in second variation, and positive where parallel to the atom's spin.", "The dipolar part is summed over the spin density of the run without spin–orbit coupling. It leaves out each atom's field on itself, taking an atom to be all the points that lie nearest to it.", "In its projected form, r²SCAN sees the spin density only along the direction that is being tested, so a tilt of the spins away from that direction has no exchange field.", "The finest k-mesh has 8,748 points. The directions' energies are summed on it by tetrahedra, which have no smearing but converge more slowly with the k-mesh. The density, the spin and orbital moments and the elements' shares have a Gaussian smearing of 0.1 eV. The PAW data and the cutoff, of 627 eV, are the defaults of the DFT code.", "The remaining notes are on the crystal's structure and ground state.", "The crystal's relaxation moved far from the starting structure.", "In its magnetic order, a distortion strains the crystal by up to 0.2%, which is averaged out in the structure that is given."]}, "run_times": {"this_property": ["r²SCAN single point (8 atoms, 324 k-points, spin-polarised): 53 s on 4 vCPUs (Intel Xeon).", "NumPy and SciPy, dipolar sum over the spin density: 6 s on 4 vCPUs (Intel Xeon).", "r²SCAN single point with force-theorem magnetic anisotropy, continued from the converged state, 2 runs (8 atoms, 324 k-points, spin-polarised): 8.1 min (2,592-point k-mesh for the non-self-consistent bands) and 18 min (8,748-point k-mesh for the non-self-consistent bands) on 4 vCPUs (Intel Xeon).", "Together these used 1.8 vCPU-hours."]}}